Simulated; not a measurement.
{"formula": "La6SbP2Te3", "space_group": "C2/m", "property": "relaxed structure and formation energy", "method": {"name": "r²SCAN+rVV10", "program": "our DFT code"}, "notes": ["A learned potential took the relaxation's first steps, and DFT finished it. No distortion of lower symmetry was looked for, except any that an order of spins or orbitals brings, so the crystal may be unstable against one.", "The values with spin–orbit coupling rest on a further run, with no atom moved. All the others leave it out.", "The hull is built from a list of measured and predicted phases of these elements, in the same method. Most of those were relaxed by a learned potential and then loosely by DFT, which in a few left the potential's cell as it was.", "The states at the Fermi level are averaged over about 0.1 eV.", "A label such as La1 counts that element's sites, in the structure's order.", "The formation energy is relative to double hcp La, rhombohedral Sb, black P (measured enthalpies usually start from red P or else from white P, which lies higher) and trigonal Te.", "Our list of phases has no other structure of this formula, so none was compared."], "values": {"formation_energy_eV_per_atom": -1.838, "energy_above_hull_meV_per_atom": 13, "cohesive_energy_eV_per_atom": 5.4, "band_gap_eV": 0.0, "states_at_fermi_level_per_eV_per_atom": 0.39, "unenhanced_sommerfeld_coefficient_mJ_per_K2_per_mol_of_atoms": 0.91, "density_g_per_cm3": 6.09, "volume_Å3_per_atom": 31.81, "magnetic_order": "none", "formation_energy_with_spin_orbit_eV_per_atom": -1.836, "band_gap_with_spin_orbit_eV": 0.0, "states_at_fermi_level_with_spin_orbit_per_eV_per_atom": 0.39, "dimensions_of_bonding": 3, "is_polar": false, "nearest_neighbours_Å": {"La–P": 2.98, "La–Sb": 3.16, "La–Te": 3.2}, "neighbours": {"La1": "2 P at 3.01 Å, 1 Sb at 3.21 Å and 3 Te (1 at 3.23 and 2 at 3.34 Å)", "La2": "3 P (1 at 2.98 and 2 at 3.02 Å) and 3 Te (1 at 3.33 and 2 at 3.34 Å) [LaP₃Te₃ octahedron, angles 83 to 94°]", "La3": "1 P at 2.98 Å, 2 Sb at 3.16 Å and 3 Te (2 at 3.20 and 1 at 3.32 Å) [LaPTe₃, with angles of 85, 88, 94 and 179°]", "Sb": "6 La (4 at 3.16 and 2 at 3.21 Å) [octahedron, angles 84 to 96°]", "P": "6 La (2 at 2.98, 2 at 3.01 and 2 at 3.02 Å)", "Te1": "6 La (4 at 3.20 and 2 at 3.33 Å)", "Te2": "6 La (1 at 3.23, 1 at 3.32 and 4 at 3.34 Å)"}, "lowest_mixture_of_other_formulas": [{"formula": "La2PTe", "space_group": "R-3m", "share_of_atoms": 0.667, "formation_energy_eV_per_atom": -1.913, "structure_is_from": "Alexandria"}, {"formula": "La2SbTe", "space_group": "R-3m", "share_of_atoms": 0.333, "formation_energy_eV_per_atom": -1.725, "structure_is_by_analogy": true}], "energy_above_that_mixture_meV_per_atom": 13}, "structure": {"cell": {"a": 19.641, "b": 4.435, "c": 9.053, "beta": 104.54}, "sites": [["La", "4i", 0.1684, 0, 0.1115], ["La", "4i", 0.1749, 0, 0.566], ["La", "4i", 0.488, 0, 0.7468], ["Sb", "2a", 0, 0, 0], ["P", "4i", 0.3313, 0, 0.6641], ["Te", "2c", 0, 0, 0.5], ["Te", "4i", 0.3374, 0, 0.1667]], "relaxed_in": "r²SCAN+rVV10", "before_relaxation": {"source": "a calculated one from the Alexandria database", "space_group": "C2/m", "cell": {"a": 19.701, "b": 4.442, "c": 9.077, "beta": 104.64}, "sites": [["La", "4i", 0.1687, 0, 0.112], ["La", "4i", 0.1753, 0, 0.5655], ["La", "4i", 0.4875, 0, 0.7463], ["Sb", "2a", 0, 0, 0], ["P", "4i", 0.3313, 0, 0.6641], ["Te", "2c", 0, 0, 0.5], ["Te", "4i", 0.3376, 0, 0.1672]]}}, "repeats": [{"of": "relaxation and ground state", "report": ["VASP relaxed La₆SbP₂Te₃ again in r²SCAN+rVV10, from our DFT code's structure but with its own starting spins, with VASP's own PAW files and energies of the elements. Our DFT code's values are in brackets.", "It has space group C2/m, with a = 19.643 Å (19.641 Å), b = 4.435 Å (4.435 Å), c = 9.070 Å (9.053 Å), β = 104.57° (104.54°), and no atom shifted by more than 0.006 Å within the cell.", "Formation energy: −1.836 eV per atom (−1.838).", "Volume: 31.86 Å³ per atom (31.81).", "Gap: 0.00 eV (0.00)."], "run_times": {"this_calculation": ["The learned potential PET-OMat, finite-difference Hessian to precondition DFT's relaxation (12 atoms): 9 s on 4 vCPUs (AMD EPYC)."]}}], "notes_on_the_results": {"notes": ["Through its 2 P and 3 Te, La1 shares edges with 8 La, and corners with 9 La (La–P/Te–La 90 to 178°). Through its 3 P and 3 Te, La2 shares edges with 12 La, and corners with 6 La (La–P/Te–La 174 to 180°). Through its 1 P and 3 Te, La3 shares edges with 5 La, and corners with 10 La (La–P/Te–La 88 to 180°). That count leaves out Sb.", "No lower state came from starting with parallel spins. The first, coarse run had moments, which died in the relaxation."], "on_the_method": {"known_error": "On compounds with a large volume per atom in our tests, it missed measured formation enthalpies by 0.06 eV per atom and volumes by 1.7% on average. Its competing phases and elements may have used any of our builds. Put on one zero, their energies agreed within 0.13 meV per atom in nine of ten, but about one magnetic run in fifty ended in another state."}}, "run_times": {"relaxation_and_ground_state": ["The learned potential PET-MAD, first guess at the structure, which DFT may not use (12 atoms): 12 s on 4 vCPUs (AMD EPYC).", "Our DFT code, r²SCAN+rVV10 single point (12 atoms, 24 k-points, spin-polarised): 26 s on 4 vCPUs (AMD EPYC).", "Our DFT code, r²SCAN+rVV10 single point, 4 runs (12 atoms): from 9 s (96 k-points, spin-polarised, light settings) to 22 s (270 k-points) on 16 vCPUs (AMD EPYC), summing to 55 s.", "Our DFT code, r²SCAN+rVV10 relaxation, 2 runs (12 atoms, 108 k-points, spin-polarised, 5 steps): 35 to 49 s each on 16 vCPUs (AMD EPYC).", "Our DFT code, r²SCAN+rVV10 single point with band energies (12 atoms, 135 k-points, bands at 196 k-points): 23 s on 16 vCPUs (AMD EPYC).", "Our DFT code, r²SCAN+rVV10 single point with density of states (12 atoms, 80 k-points, 640-point k-mesh for the density of states): 23 s on 16 vCPUs (AMD EPYC).", "Our DFT code, r²SCAN+rVV10+SOC single point with density of states (12 atoms, 80 k-points, 640-point k-mesh for the density of states): 95 s on 16 vCPUs (AMD EPYC).", "Together these used 77 vCPU-minutes."]}}